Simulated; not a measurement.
{"formula": "TiAg", "space_group": "P4/nmm", "property": "cell", "units": {"volume": "Å³ per atom", "a": "Å", "c": "Å"}, "notes": ["A calculated cell leaves out zero-point and thermal expansion, unless its method names them.", "The starting structure is a calculated one from the Materials Project, with 4 atoms in the primitive cell.", "A method without structure_from relaxed the crystal itself. Its time sums all of its runs on this crystal, with any search of magnetic orders. A method with structure_from starts from that ground state, whose runs its time leaves out, and so does one with relaxed_again_from, which then relaxes the crystal by its own method. Runs on elements and free atoms, which many crystals share, are mostly left out too. Machines differ, so like runs' times can differ severalfold. K-points are counted before symmetry."], "calculated": {"learned potentials": [{"method": "MACE-MPA-0 (a learned potential that was trained on PBE), at its own relaxed structure and not DFT's", "program": "UPET 0.3.1; MACE 0.3.16; ASE 3.30", "calculation": "a look by learned potentials", "values": {"volume": 17.59}, "vCPU_hours": 0.33, "longest_run": "The learned potentials MACE-MPA-0, PET-MAD, PET-OMat and PET-OMATPES, relaxation in each (2 atoms): 41 s on 4 vCPUs (AMD EPYC)", "time_is_shared_with": ["PET-MAD", "PET-OMATPES", "PET-OMat"]}, {"method": "PET-MAD (a learned potential that was trained on r²SCAN), at its own relaxed structure and not DFT's", "program": "UPET 0.3.1; MACE 0.3.16; ASE 3.30", "calculation": "a look by learned potentials", "values": {"volume": 17.23}, "vCPU_hours": 0.33, "longest_run": "The learned potentials MACE-MPA-0, PET-MAD, PET-OMat and PET-OMATPES, relaxation in each (2 atoms): 41 s on 4 vCPUs (AMD EPYC)", "time_is_shared_with": ["PET-OMATPES", "PET-OMat", "MACE-MPA-0"]}, {"method": "PET-OMat (a learned potential that was trained on PBE), at its own relaxed structure and not DFT's", "program": "UPET 0.3.1; MACE 0.3.16; ASE 3.30", "calculation": "a look by learned potentials", "values": {"volume": 17.48}, "vCPU_hours": 0.33, "longest_run": "The learned potentials MACE-MPA-0, PET-MAD, PET-OMat and PET-OMATPES, relaxation in each (2 atoms): 41 s on 4 vCPUs (AMD EPYC)", "time_is_shared_with": ["PET-MAD", "PET-OMATPES", "MACE-MPA-0"]}, {"method": "PET-OMATPES (a learned potential that was trained on r²SCAN), at its own relaxed structure and not DFT's", "program": "UPET 0.3.1; MACE 0.3.16; ASE 3.30", "calculation": "a look by learned potentials", "values": {"volume": 17.15}, "vCPU_hours": 0.33, "longest_run": "The learned potentials MACE-MPA-0, PET-MAD, PET-OMat and PET-OMATPES, relaxation in each (2 atoms): 41 s on 4 vCPUs (AMD EPYC)", "time_is_shared_with": ["PET-MAD", "PET-OMat", "MACE-MPA-0"]}], "the local density approximation": [{"method": "LDA", "program": "our DFT code", "values": {"volume": 16.01, "a": 2.838, "c": 7.951}, "vCPU_hours": 0.064, "longest_run": "Our DFT code, LDA relaxation (4 atoms, 3,380 k-points, 6 steps): 19 s on 4 vCPUs (AMD EPYC)"}], "GGAs": [{"method": "AM05", "program": "VASP 6.6.1", "values": {"volume": 16.62, "a": 2.874, "c": 8.046}}, {"method": "BLYP", "program": "our DFT code", "values": {"volume": 18.42, "a": 2.965, "c": 8.379}, "vCPU_hours": 0.079, "longest_run": "Our DFT code, BLYP relaxation (4 atoms, 2,890 k-points, 7 steps): 34 s on 4 vCPUs (AMD EPYC)"}, {"method": "PBE", "program": "VASP 6.6.1", "values": {"volume": 17.49, "a": 2.92, "c": 8.208}}, {"method": "PBE", "program": "our DFT code", "values": {"volume": 17.49, "a": 2.92, "c": 8.207}, "vCPU_hours": 0.076, "longest_run": "Our DFT code, PBE relaxation (4 atoms, 3,072 k-points, 6 steps): 30 s on 4 vCPUs (AMD EPYC)"}, {"method": "PBEsol", "program": "our DFT code", "values": {"volume": 16.61, "a": 2.874, "c": 8.045}, "vCPU_hours": 0.062, "longest_run": "Our DFT code, PBEsol relaxation (4 atoms, 3,072 k-points, 5 steps): 16 s on 4 vCPUs (AMD EPYC)"}, {"method": "PBEsol", "program": "VASP 6.6.1", "values": {"volume": 16.6, "a": 2.873, "c": 8.043}}, {"method": "revPBE", "program": "our DFT code", "values": {"volume": 17.94, "a": 2.942, "c": 8.288}, "vCPU_hours": 0.061, "longest_run": "Our DFT code, revPBE relaxation (4 atoms, 2,890 k-points, 6 steps): 18 s on 4 vCPUs (AMD EPYC)"}, {"method": "RPBE", "program": "our DFT code", "values": {"volume": 18.11, "a": 2.951, "c": 8.32}, "vCPU_hours": 0.063, "longest_run": "Our DFT code, RPBE relaxation (4 atoms, 2,890 k-points, 4 steps): 13 s on 4 vCPUs (AMD EPYC)"}], "GGAs with dispersion forces": [{"method": "BEEF-vdW", "program": "VASP 6.6.1", "values": {"volume": 17.85, "a": 2.929, "c": 8.319}}, {"method": "optB86b-vdW", "program": "VASP 6.6.1", "values": {"volume": 16.94, "a": 2.892, "c": 8.104}}, {"method": "optB88-vdW", "program": "VASP 6.6.1", "values": {"volume": 17.26, "a": 2.909, "c": 8.16}}, {"method": "PBE+D3", "program": "our DFT code", "values": {"volume": 16.6, "a": 2.87, "c": 8.06}, "vCPU_hours": 0.071, "longest_run": "Our DFT code, PBE+D3 relaxation (4 atoms, 3,072 k-points, 6 steps): 26 s on 4 vCPUs (AMD EPYC)"}, {"method": "rev-vdW-DF2", "program": "VASP 6.6.1", "values": {"volume": 17.01, "a": 2.896, "c": 8.115}}, {"method": "revPBE+D3", "program": "our DFT code", "values": {"volume": 16.21, "a": 2.846, "c": 8.001}, "vCPU_hours": 0.076, "longest_run": "Our DFT code, revPBE+D3 relaxation (4 atoms, 3,240 k-points, 6 steps): 27 s on 4 vCPUs (AMD EPYC)"}, {"method": "rVV10", "program": "VASP 6.6.1", "values": {"volume": 17.66, "a": 2.928, "c": 8.241}}, {"method": "vdW-DF-cx", "program": "VASP 6.6.1", "values": {"volume": 16.69, "a": 2.882, "c": 8.037}}, {"method": "vdW-DF2", "program": "VASP 6.6.1", "values": {"volume": 18.92, "a": 2.985, "c": 8.49}}, {"method": "vdW-DF3-opt2", "program": "VASP 6.6.1", "values": {"volume": 16.93, "a": 2.892, "c": 8.101}}], "meta-GGAs": [{"method": "LAK", "program": "VASP 6.6.1", "values": {"volume": 18.39, "a": 2.948, "c": 8.464}}, {"method": "MS2", "program": "VASP 6.6.1", "values": {"volume": 16.85, "a": 2.899, "c": 8.024}}, {"method": "OFR2", "program": "VASP 6.6.1", "values": {"volume": 16.77, "a": 2.887, "c": 8.048}}, {"method": "revTPSS", "program": "VASP 6.6.1", "values": {"volume": 16.71, "a": 2.882, "c": 8.043}}, {"method": "r²SCAN", "program": "our DFT code", "values": {"volume": 17.13, "a": 2.898, "c": 8.16}, "vCPU_hours": 0.11, "longest_run": "Our DFT code, r²SCAN relaxation (4 atoms, 3,072 k-points, 6 steps): 14 s on 16 vCPUs (AMD EPYC)"}, {"method": "r²SCAN", "program": "VASP 6.6.1", "values": {"volume": 17.14, "a": 2.897, "c": 8.168}}, {"method": "r²SCAN", "program": "ABINIT 10.8.3", "values": {"volume": 17.2, "a": 2.901, "c": 8.172}}, {"method": "r²SCAN+D3", "program": "our DFT code", "values": {"volume": 16.73, "a": 2.876, "c": 8.093}, "vCPU_hours": 0.078, "longest_run": "Our DFT code, r²SCAN+D3 single point (4 atoms, 432 k-points, spin-polarised, light settings): 10 s on 4 vCPUs (AMD EPYC)"}, {"method": "r²SCAN+D4", "program": "our DFT code", "values": {"volume": 16.97, "a": 2.888, "c": 8.138}, "vCPU_hours": 0.19, "longest_run": "Our DFT code, r²SCAN+D4 relaxation (4 atoms, 3,072 k-points, 6 steps): 31 s on 16 vCPUs (Intel Xeon)"}, {"method": "r²SCAN+rVV10", "program": "our DFT code", "values": {"volume": 16.89, "a": 2.886, "c": 8.111}, "vCPU_hours": 0.1, "longest_run": "Our DFT code, r²SCAN+rVV10 single point with band energies (4 atoms, 726 k-points, bands at 288 k-points): 16 s on 4 vCPUs (AMD EPYC)"}, {"method": "r²SCAN-L", "program": "VASP 6.6.1", "values": {"volume": 17.38, "a": 2.909, "c": 8.216}}, {"method": "SCAN", "program": "VASP 6.6.1", "values": {"volume": 16.91, "a": 2.901, "c": 8.037}}], "hybrid functionals": [{"method": "B3LYP", "program": "our DFT code", "values": {"volume": 17.97, "a": 2.942, "c": 8.304}, "vCPU_hours": 2.9, "longest_run": "Our DFT code, B3LYP single point (4 atoms, 432 k-points, spin-polarised): 4.5 min on 16 vCPUs (Intel Xeon)"}, {"method": "HSE06", "program": "our DFT code", "values": {"volume": 17.27, "a": 2.906, "c": 8.18}, "vCPU_hours": 1.5, "longest_run": "Our DFT code, HSE06 relaxation (4 atoms, 432 k-points, 4 steps): 97 s on 16 vCPUs (AMD EPYC)"}, {"method": "HSE06", "program": "VASP 6.6.1", "values": {"volume": 17.31, "a": 2.885, "c": 8.321}}, {"method": "HSE06+D3", "program": "our DFT code", "values": {"volume": 16.16, "a": 2.845, "c": 7.984}, "vCPU_hours": 3.3, "longest_run": "Our DFT code, HSE06+D3 relaxation (4 atoms, 432 k-points, 5 steps): 9.7 min on 16 vCPUs (Intel Xeon)"}, {"method": "HSEsol", "program": "our DFT code", "values": {"volume": 16.66, "a": 2.874, "c": 8.066}, "vCPU_hours": 2.5, "longest_run": "Our DFT code, HSEsol relaxation (4 atoms, 432 k-points, 5 steps): 3.5 min on 16 vCPUs (Intel Xeon)"}, {"method": "PBE0", "program": "our DFT code", "values": {"volume": 17.25, "a": 2.905, "c": 8.179}, "vCPU_hours": 1.9, "longest_run": "Our DFT code, PBE0 single point (4 atoms, 432 k-points, spin-polarised): 2.4 min on 16 vCPUs (AMD EPYC)"}, {"method": "r²SCAN0", "program": "our DFT code", "values": {"volume": 17.07, "a": 2.892, "c": 8.167}, "vCPU_hours": 5.0, "longest_run": "Our DFT code, r²SCAN0 single point (4 atoms, 432 k-points, spin-polarised): 8.9 min on 16 vCPUs (Intel Xeon)"}, {"method": "r²SCANh", "program": "our DFT code", "values": {"volume": 17.09, "a": 2.897, "c": 8.144}, "vCPU_hours": 1.6, "longest_run": "Our DFT code, r²SCANh relaxation (4 atoms, 432 k-points, 4 steps): 1.9 min on 16 vCPUs (AMD EPYC)"}]}}